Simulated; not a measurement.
{"formula": "CaLa2O4", "space_group": "Pnma", "property": "Seebeck coefficient against doping and temperature", "of": {"carriers": "holes"}, "method": {"name": "Boltzmann equation at a constant relaxation time, on r²SCAN's bands with spin–orbit coupling", "program": "The DFT code and BoltzTraP2 26.3.1", "known_error": "In our only tests with gaps over 1 eV in r²SCAN, on three oxides and TiCoSb, whose gaps reach 2.2 eV, it fell short of all 14 measured coefficients, typically by a third. Our checks add no k-points between the lines that a note describes, so a value can occasionally be off by several times what they show, above all where many bands cross near an edge, as in a supercell."}, "notes": ["Each mass is that of one parabolic band with as many holes and the same conductivity or Seebeck coefficient.", "While one sign of carrier conducts, the coefficient depends on how the relaxation time changes with energy, and not on its length. The second set of values has scattering in proportion to the density of states, which in doped crystals missed measurements by more, nearly always falling short, and sometimes had the wrong sign.", "The highest power factor is sought among the dopings of 10¹⁷ to 10²¹ per cm³ that give the coefficient the carriers' own sign, and leave the Fermi level within 0.5 eV of the gap.", "Doping only moves the Fermi level in the static crystal's bands, which is crude at 10²¹ per cm³. Phonon drag and polarons are left out, and whether the crystal can be so doped or so heated isn't calculated.", "The remaining notes are on the crystal's structure and ground state.", "The gap in r²SCAN is typically 20 to 30% too narrow, by our tests."], "caution": "Some of these results are doubtful; see the notes after them.", "structure": {"cell": {"a": 10.267, "b": 3.614, "c": 11.965}, "sites": [["Ca", "4c", 0.2514, 0.25, 0.1394], ["La", "4c", 0.0643, 0.25, 0.8767], ["La", "4c", 0.1046, 0.25, 0.3914], ["O", "4c", 0.0587, 0.25, 0.5937], ["O", "4c", 0.2668, 0.25, 0.7946], ["O", "4c", 0.3358, 0.25, 0.504], ["O", "4c", 0.5389, 0.25, 0.302]], "relaxed_in": "r²SCAN", "starting_structure": "a guess, made by putting other elements into a known structure and scaling its cell"}, "values": {"net_doping_per_cm3": [1e+18, 1e+19, 1e+20, 1e+21], "seebeck_coefficient_microvolt_per_K": {"300 K": [633, 435, 242, 74], "600 K": [713, 514, 317, 130], "900 K": [764, 566, 368, 177]}, "seebeck_coefficient_with_scattering_by_density_of_states_microvolt_per_K": {"300 K": [580, 382, 192, 37], "600 K": [665, 467, 270, 82], "900 K": [714, 516, 318, 124]}, "seebeck_coefficient_by_axis_microvolt_per_K": {"a": {"300 K": [644, 446, 252, 71], "600 K": [708, 510, 312, 116], "900 K": [750, 552, 354, 159]}, "b": {"300 K": [631, 433, 239, 76], "600 K": [716, 517, 320, 136], "900 K": [768, 569, 372, 181]}, "c": {"300 K": [564, 365, 170, 97], "600 K": [727, 529, 339, 215], "900 K": [842, 644, 449, 275]}}, "conductivity_over_relaxation_time_1e18_per_ohm_m_s": {"300 K": [0.012, 0.12, 1.1, 8.2], "600 K": [0.0079, 0.079, 0.77, 6.1], "900 K": [0.0054, 0.054, 0.53, 4.5]}, "conductivity_over_relaxation_time_by_axis_1e18_per_ohm_m_s": {"a": {"300 K": [0.015, 0.15, 1.5, 12], "600 K": [0.011, 0.11, 1.0, 8.0], "900 K": [0.0069, 0.068, 0.67, 5.5]}, "b": {"300 K": [0.018, 0.18, 1.7, 12], "600 K": [0.012, 0.12, 1.2, 9.5], "900 K": [0.0084, 0.084, 0.83, 7.1]}, "c": {"300 K": [0.002, 0.019, 0.16, 0.51], "600 K": [0.00094, 0.0094, 0.089, 0.7], "900 K": [0.00081, 0.0081, 0.08, 0.76]}}, "fermi_level_below_the_valence_band_top_eV": {"300 K": [-0.13, -0.07, -0.01, 0.09], "600 K": [-0.32, -0.21, -0.08, 0.06], "900 K": [-0.55, -0.37, -0.19, 0.01]}, "conductivity_mass_in_electron_masses": {"300 K": [2.4, 2.4, 2.5, 3.4], "600 K": [3.6, 3.6, 3.7, 4.6], "900 K": [5.2, 5.3, 5.4, 6.3]}, "seebeck_mass_in_electron_masses": {"300 K": [3.0, 3.0, 2.9, 2.6], "600 K": [2.7, 2.7, 2.7, 2.5], "900 K": [2.7, 2.7, 2.7, 2.6]}, "highest_power_factor_over_relaxation_time_1e10_W_per_m_K2_s": {"300 K": 7.6, "600 K": 12, "900 K": 14}, "doping_at_that_power_factor_per_cm3": {"300 K": 3e+20, "600 K": 5e+20, "900 K": 9e+20}, "seebeck_coefficient_at_that_power_factor_microvolt_per_K": {"300 K": 169, "600 K": 184, "900 K": 186}, "gap_of_these_bands_eV": 3.47}, "ground_state": {"method": "r²SCAN", "program": "dft", "energy_above_hull_meV_per_atom": 131, "magnetic_order": "none"}, "notes_on_the_results": {"notes": ["The bands have a gap of 3.47 eV, against a gap of 3.49 eV without spin–orbit coupling. r²SCAN puts empty f bands too low and filled ones too high, so these results would be unreliable if the narrow f bands of La lay near a band edge, which this calculation doesn't tell.", "Within 0.3 eV of their top, the valence bands have maxima at a point near k = (0, 0.42, 0) (2 valleys), at a point near k = (0, 0.44, 0) (2 valleys, 0.20 eV lower) and at the zone-boundary point k = (0.5, 0.5, 0.5) (one valley, 0.24 eV lower). Here k is in the reciprocal axes of the conventional cell. Valleys with a barrier of under 15 meV between them count as one. Where two bands cross, the interpolation can make the crossing look like a valley.", "The sums count the calculated bands' states within 1.2 eV of the band edges, with BoltzTraP2's limit on the Fermi function's argument (fd._FD_XMAX) set to 60. For the second set, our script finds the mean squared velocity at each energy in bins of 0.005 meV, on up to eight randomly shifted k-meshes.", "BoltzTraP2 interpolated the bands from 432 k-points that symmetry leaves distinct, and misses further points near the edges by about 2 meV. The crystal's lattice planes lie up to 12.0 Å apart, so each k-point near a band edge was put on a line of 16 across the zone, at right angles to those planes. As a check, the sums were repeated with lines of half as many, and with a Fourier series that is smoother from one line to the next, each time with other random shifts. That changes the given tables of Seebeck coefficients and conductivities by 2% or less, with a coefficient's size taken as at least 86 μV/K and at most 500.", "The values without an axis are for grains of all orientations side by side. It can conduct under 5% as well along c as it does at best, so the coefficient there is of little use.", "The remaining notes are on the crystal's structure and ground state.", "The crystal's relaxation moved far from the starting structure."]}, "run_times": {"this_property": ["r²SCAN+SOC single point with band energies, 2 runs (28 atoms, 24 k-points): 73 s (bands at 27 k-points) and 3.6 min (bands at 116 k-points) on 16 vCPUs (Intel Xeon).", "r²SCAN+SOC single point with band energies, 2 runs (28 atoms, 24 k-points): 3.8 min (bands at 168 k-points) and 4.5 min (bands at 167 k-points) on 16 vCPUs (Intel Xeon).", "BoltzTraP2, band interpolation and Boltzmann transport, 3 runs (28 atoms, 27 bands): from 16 s (240 irreducible k-points) to 27 s (432 irreducible k-points) on 4 vCPUs (AMD EPYC), summing to 69 s.", "BoltzTraP2, band interpolation and search for valleys (28 atoms, 27 bands, 103 irreducible k-points): 2 s on 4 vCPUs (AMD EPYC).", "Together these used 3.6 vCPU-hours."]}}